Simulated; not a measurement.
{"property": "XPS core-level shifts at a defect", "host": "α-Al₂O₃", "formula": "Al2O3", "space_group": "R-3c", "defect": "Ge on a site of Al next to Zn on a site of Al", "symbol": "Ge_Al–Zn_Al(0)", "charge": 0, "series": ["Core-level shifts of Zn in α-Al₂O₃", "Core-level shifts of Ge in α-Al₂O₃", "Core-level shifts of the host's atoms around a guest on a site of Al next to Zn on a site of Al in α-Al₂O₃"], "method": "Every value is calculated by DFT, and not measured, in the plane-wave PAW program VASP 6.6.1. The cell has 190 sites, on a lattice from r²SCAN in our DFT code, with one mean-value k-point, a cutoff of 410 eV, a finer grid for the density than usual and the PAW files Al_GW, Ge_d_GW, O and Zn. The start is the lowest state of this charge in an earlier search of many sites, shapes and spins, in r²SCAN and HSE06. Its relaxation is in the meta-GGA r²SCAN, as a closed shell. That state's bonds, charges and core levels are used to choose at most three atoms, within 5.5 Å of the defect. On that structure, r²SCAN, the screened hybrid HSE06 and the GGA PBEsol give each one's binding energy as the difference of two total energies (ΔSCF), without and with a whole core hole. Its electron leaves the cell, the valence electrons relax, and the atoms and the other core electrons are held. The hole has no spin, and there is no spin–orbit coupling. Such an energy holds a constant of the PAW file, so only its shift is given, from a reference in the same supercell. Our own code aligns each cell with the perfect one by its far atoms' core levels, and takes out the potential of a charged defect's images, as Kumagai and Oba's point charges (Phys. Rev. B 89, 195205) in the crystal's calculated static permittivity. Bader charges are from critic2, with the smooth valence density summed in the whole density's basins, so they can differ from all-electron ones. The warm-ups start from neutral atoms' density, which in a charged cell draws a harmless warning from VASP's mixer (BRMIX).", "definitions": "A positive shift is to a higher binding energy. It's that between two peaks of one sample, with one Fermi level, in the limit of few defects. A defect that moves the Fermi level also moves all the peaks together, which isn't counted. A charged defect's own potential is counted, with no screening by free carriers or by a nearby defect of the other sign. The initial-state part is from the Kohn–Sham core level in the ground state, and the screening part is the rest, which is negative where the electrons screen the hole better than at the reference. The final state is the one that an SCF with a closed shell reached, and there are no satellites, widths or intensities. Few atoms lie beside a dilute defect, so a shift doesn't show that its peak could be seen. A small v is a vacancy.", "lab_check": "This method missed its lab check, whose mark was a mean miss of 25%. On 36 shifts of a host's atom with one or two known bonds changed, r²SCAN's mean miss was 0.63 eV, or 56% of the measured shifts' mean size (59% in HSE06 and 52% in PBEsol). Of the 34 that were measured at 0.3 eV or more, it gave 33 the right sign and 1 almost no shift, but it gave the smaller shift of Si–H in silicon the wrong sign. All are lines of O, C, Si, Ge or As, so no metal's line was checked, and none was measured at a lone defect in a bulk crystal. They are of the same bond at a surface, at an interface or in a film, where its strain, screening and charge differ. Our shift was too large in 13 of the 14 where our defect was charged (mostly O–H), and too small in 15 of the 22 where it was neutral. On 6 shifts between two forms of a guest, mostly in heavily doped or implanted samples, r²SCAN's mean miss was 2.55 eV (89%), with every sign right. Most of that miss is from two shifts in SiO₂ between forms of opposite charge, which it made about 2.5 times too large.", "known_error": "In our tests in r²SCAN, a cell about twice as large moved 35 shifts at 16 charged defects by a mean 0.02 eV (1.5% of their mean size) and at most 0.08, and 12 shifts at 6 neutral ones by a mean 0.04 eV (6%) and at most 0.15, at a deep defect in silicon. A cutoff of 600 eV with harder PAW files for the light elements moved 20 shifts by a mean 0.01 eV (0.7%). Like atoms' core levels in the perfect cells differ by up to 0.04 eV, and mostly by under 0.01, so a shift of under 0.1 eV means little. Searching 61 defects again, with three times the random moves, found a lower state at 7 of their 183 stable charges (4%).", "lines": [{"line": "Zn 2p", "atom": "Zn1", "which": "the defect's own Zn", "neighbours_in_r²SCAN": "6 O at 1.91 to 2.26 Å", "Bader_charge_in_r²SCAN_e": 1.35, "against": "the line of Zn_Al(-1) in the same crystal", "shift_eV": {"r²SCAN": 0.63, "HSE06": 0.63, "PBEsol": 0.6}, "agreement_between_methods": "The three methods agree on the sign. They span 0.03 eV, or 5% of their mean size.", "parts_in_r²SCAN_eV": {"initial_state": 0.68, "screening": -0.05}, "alignment_and_images_included_in_r²SCAN_eV": 0.33, "reference_sites_in_r²SCAN": [{"neighbours": "6 O at 1.94 to 2.19 Å", "Bader_charge_e": 1.35}], "shift_in_r²SCAN_in_a_cell_of_380_sites_eV": 0.64}, {"line": "Ge 2p", "atom": "Ge2", "which": "the defect's own Ge", "neighbours_in_r²SCAN": "6 O at 1.89 to 1.91 Å", "Bader_charge_in_r²SCAN_e": 2.53, "against": "the line of Ge_Al(+1) in the same crystal", "shift_eV": {"r²SCAN": -0.68, "HSE06": -0.69, "PBEsol": -0.66}, "agreement_between_methods": "The three methods agree on the sign. They span 0.03 eV, or 4% of their mean size.", "parts_in_r²SCAN_eV": {"initial_state": -0.7, "screening": 0.02}, "alignment_and_images_included_in_r²SCAN_eV": -0.38, "reference_sites_in_r²SCAN": [{"neighbours": "6 O at 1.85 to 1.96 Å", "Bader_charge_e": 2.52}], "shift_in_r²SCAN_in_a_cell_of_380_sites_eV": -0.68}, {"line": "O 1s", "atom": "O6", "which": "the O whose bonds the defect changes most, or one of several such, which is on or near a site of its own, 1.9 Å from the nearest part of the defect", "neighbours_in_r²SCAN": "2 Al at 1.84 to 1.86 Å, 1 Ge at 1.91 Å and 1 Zn at 2.26 Å", "Bader_charge_in_r²SCAN_e": -1.52, "against": "the line of O in the perfect crystal", "shift_eV": {"r²SCAN": -0.16, "HSE06": -0.14, "PBEsol": -0.17}, "agreement_between_methods": "The three methods agree on the sign. They span 0.03 eV, or 19% of their mean size.", "parts_in_r²SCAN_eV": {"initial_state": 0.16, "screening": -0.32}, "alignment_and_images_included_in_r²SCAN_eV": -0.04, "reference_sites_in_r²SCAN": [{"neighbours": "4 Al at 1.86 to 1.97 Å", "Bader_charge_e": -1.68}], "shift_in_r²SCAN_in_a_cell_of_380_sites_eV": -0.16}], "structure_in_r²SCAN": {"shape": "One Zn lies on a 6-fold site of Al, with 6 O at 1.91 to 2.26 Å. One Ge lies on a 6-fold site of Al, with 6 O at 1.89 to 1.91 Å. Those two atoms are 2.84 Å apart.", "largest_force_eV_per_Å": 0.03, "triplet_above_the_closed_shell_at_this_structure_and_k_point_eV": 6.46, "nearest_and_most_shifted_atoms": {"columns": "atom, x, y and z (Å from the defect's middle), Bader charge (e), and initial-state shift (eV; Al 2p, Ge 2p, O 1s and Zn 2p) from its own site in the perfect crystal, or for one of the defect's own atoms from its reference", "rows": ["Zn1 0.000 0.001 1.418 +1.35 +0.68", "Ge2 0.000 0.000 -1.418 +2.53 -0.70", "O3 1.643 0.101 -2.355 -1.55 +0.58", "O4 -0.734 -1.473 -2.355 -1.55 +0.58", "O5 -0.909 1.372 -2.355 -1.55 +0.58", "O6 0.760 -1.313 -0.263 -1.52 +0.16", "O7 0.757 1.315 -0.264 -1.52 +0.16", "O8 -1.517 -0.001 -0.263 -1.52 +0.16", "O9 1.813 -0.124 2.011 -1.59 -0.24", "O10 -0.799 1.633 2.011 -1.59 -0.24", "O11 -1.015 -1.508 2.011 -1.59 -0.24", "Al12 0.000 -2.794 -1.038 +2.52 -0.02", "Al13 2.419 1.398 -1.038 +2.52 -0.02", "Al14 -2.420 1.397 -1.038 +2.52 -0.02", "Al15 -0.012 2.739 0.659 +2.53 -0.03", "Al16 2.378 -1.359 0.659 +2.53 -0.03", "O17 3.879 -1.400 1.973 -1.68 -0.19", "O18 -0.728 4.060 1.972 -1.68 -0.19"]}, "references": {"Ge_Al(+1)": "One Ge lies on a 6-fold site of Al, with 6 O at 1.85 to 1.96 Å.", "Zn_Al(-1)": "One Zn lies on a 6-fold site of Al, with 6 O at 1.94 to 2.19 Å."}, "primitive_cell_Å": ["-4.7596 0.0000 0.0000", "2.3798 -4.1219 0.0000", "-2.3798 1.3740 4.3321"], "supercell_matrix": [[-2, -3, -1], [0, 2, -1], [3, 0, -1]], "nearest_image_Å": 12.7}, "run_times": ["r²SCAN relaxation in VASP, with core levels and a triplet's single point, 3 runs (190 atoms): 609 to 1,007 s each on 16 vCPUs (AMD EPYC).", "r²SCAN relaxation of the perfect cell in VASP, with core levels (190 atoms): 185 s on 16 vCPUs (Intel Xeon).", "r²SCAN single point in VASP, and its Bader charges in critic2, 4 runs (190 atoms): 328 to 493 s each on 16 vCPUs (AMD EPYC, Intel Xeon).", "r²SCAN single points without a core hole and with each, in VASP, from a semilocal warm-up, 4 runs (190 atoms): 386 to 1,517 s each on 16 vCPUs (AMD EPYC).", "HSE06 single point without a core hole, in VASP, from a semilocal warm-up, 4 runs (190 atoms): 898 to 1,211 s each on 16 vCPUs (AMD EPYC).", "HSE06 single point with a core hole, in VASP, from a semilocal warm-up, 6 runs (190 atoms): 1,173 to 1,444 s each on 16 vCPUs (AMD EPYC, Intel Xeon).", "PBEsol single points without a core hole and with each, in VASP, from a semilocal warm-up, 4 runs (190 atoms): 163 to 503 s each on 16 vCPUs (AMD EPYC).", "PBEsol single point without a core hole, in VASP, from a semilocal warm-up (190 atoms): 137 s on 16 vCPUs (AMD EPYC).", "r²SCAN relaxation in VASP, with core levels and a triplet's single point, 3 runs (380 atoms): 2,112 to 2,546 s each on 32 vCPUs (AMD EPYC, Intel Xeon).", "r²SCAN relaxation of the perfect cell in VASP, with core levels (380 atoms): 407 s on 32 vCPUs (AMD EPYC).", "r²SCAN single points without a core hole and with each, in VASP, from a semilocal warm-up, 4 runs (380 atoms): 715 to 1,976 s each on 32 vCPUs (AMD EPYC, Intel Xeon)."]}